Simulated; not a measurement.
{"material": "ZnO with Mg on 16.7% of the cation sites, as a (0001) film at +2% biaxial strain", "series": ["ZnO with 8 Mg on cation sites, in a cell of 48 formula units, as a film: the strain changes", "ZnO with n Mg on cation sites, in a cell of 48 formula units, as a film at +2% strain: the number n changes"], "method": "Plane-wave PAW DFT in our DFT code, with static nuclei, in a neutral periodic cell of 48 formula units, Zn40Mg8O48. Structures were searched with the learned potential PET-MAD, which also proposed the steps, and relaxed on r²SCAN+rVV10's forces at the k-point (¼, ¼, ¼). Values in r²SCAN, PBEsol and LDA are each relaxed again in that functional, on its own lattice, and HSE06's are single points on the r²SCAN+rVV10 structures. Energies, gaps and charges are taken on four k-points that include Γ, after a search for lower electronic states, which also tries spin in the main method, and in the others if the gap is narrow. A gap is between the last filled and the first empty level there, a defect's included. The smooth cutoff is centred at 570 eV, or 510 eV in HSE06. The film is a bulk cell with no surfaces, whose plane is held at this strain from the same composition's stress-free wurtzite phase (positive is tensile). Its height is free. The cations are in one fixed quasi-random arrangement. Coordinations are Hoppe's effective ones, with their weighted bond lengths. The layered structure is the wurtzite's own cell, relaxed with each column's mean buckling held at zero, so it needn't be a minimum. Two cells' levels are lined up by the mean electrostatic potential at their O atoms. There is no vibrational, surface or interface energy.", "known_errors": ["The checks against measurements give mean differences, for r²SCAN+rVV10 unless another method is named. Our marks were set beforehand. A value's is in brackets, and changes between compositions or stresses have to be within 50% of their size, with 80% going the right way.", "The lattice constant a, against AlScN and GaScN films: 0.8% off on 13 values (mark 1%); the changes are 31% off; 9 of 9 go the right way. This met our marks.", "The ratio c/a, against AlScN, AlBN, GaScN and ZnMgO films: 0.9% off on 20 values (mark 1.5%); the changes are 33% off; 12 of 12 go the right way. This met our marks.", "The HSE06 gap, against AlScN, AlBN, AlYN and ZnMgO films: 12% off on 13 values (mark 10%); the changes are 39% off; 7 of 8 go the right way. This missed our marks.", "The dopant's share past which rock salt is lower than wurtzite, against where it first appears in films: 33% off on 4 values (mark 25%). This missed our marks. It's 49% against 35 to 40% in AlScN, 37% against 58% in ZnMgO, and 19% against 30% in AlCrN.", "Other dopants weren't checked, nor the effects of vacancies or strain.", "VASP's r²SCAN+rVV10 differs by 1% on 7 energies (of 339 meV per formula unit on average).", "In undoped crystals, on 33 energies (of 350 meV per formula unit on average), the differences from the RPA are 3% for r²SCAN+rVV10, 5% for r²SCAN, 9% for PBEsol, 6% for LDA and 4% for HSE06.", "A doped cell's stress-free phases are searched twice, the second time harder. So a lower form may remain.", "Another quasi-random arrangement of the dopants changed 36 energies between phases by 5% on average, and 27 meV per formula unit at most."], "energy_over_the_wurtzite_phase_meV_per_formula_unit": {"layered hexagonal (held flat)": {"r²SCAN+rVV10": 124.8, "r²SCAN": 130.2, "PBEsol": 130.3, "LDA": 137.5, "HSE06": 163.9, "methods_agree_on_the_sign": "yes"}}, "lowest_of_these": {"r²SCAN+rVV10": "wurtzite", "r²SCAN": "wurtzite", "PBEsol": "wurtzite", "LDA": "wurtzite", "HSE06": "wurtzite"}, "changes": {"from": "ZnO with Mg on 16.7% of the cation sites, as a (0001) film at 0% biaxial strain", "the layered hexagonal (held flat) phase's energy over the wurtzite phase's, in meV per formula unit": {"r²SCAN+rVV10": -100.8, "r²SCAN": -95.4, "PBEsol": -91.1, "LDA": -101.7, "HSE06": -96.7, "methods_agree_on_the_sign": "yes"}, "the wurtzite phase's gap, in eV": {"r²SCAN+rVV10": 0.02, "r²SCAN": 0.01, "PBEsol": 0.01, "LDA": 0.01, "HSE06": 0.0, "methods_agree_on_the_sign": "too close to tell"}, "the wurtzite phase's last filled and first empty levels, in eV": {"HSE06": [-0.09, -0.08]}}, "phases": {"wurtzite": {"search": "PET-MAD relaxed 17 starts, of which 17 kept this phase, and r²SCAN+rVV10 refined 1.", "r²SCAN+rVV10": {"a_A": 3.296, "c_A": 5.06, "c_over_a": 1.535, "mean_u": 0.3929, "least_and_most_buckling_of_a_column_A": [0.54, 0.55], "volume_per_cation_site_A3": 23.81, "by_element": {"Zn": {"coordination": 4.0, "bond_A": 1.982, "bader_charge_e": 1.28}, "Mg": {"coordination": 4.0, "bond_A": 1.975, "bader_charge_e": 1.74}, "O": {"coordination": 4.0, "bond_A": 1.981, "bader_charge_e": -1.36}}, "mean_stress_in_the_plane_GPa": 4.0}, "r²SCAN": {"a_A": 3.306, "c_A": 5.075}, "PBEsol": {"a_A": 3.301, "c_A": 5.084}, "LDA": {"a_A": 3.259, "c_A": 5.022}, "gap_eV": {"r²SCAN+rVV10": 1.64, "r²SCAN": 1.68, "PBEsol": 1.12, "LDA": 1.22, "HSE06": 2.96}}, "layered hexagonal (held flat)": {"r²SCAN+rVV10": {"a_A": 3.296, "c_A": 4.621, "c_over_a": 1.402, "mean_u": 0.5, "least_and_most_buckling_of_a_column_A": [0.0, 0.0], "volume_per_cation_site_A3": 21.74, "by_element": {"Zn": {"coordination": 3.6, "bond_A": 1.933, "bader_charge_e": 1.3}, "Mg": {"coordination": 4.2, "bond_A": 1.962, "bader_charge_e": 1.74}, "O": {"coordination": 3.7, "bond_A": 1.938, "bader_charge_e": -1.38}}, "mean_stress_in_the_plane_GPa": -12.4}, "r²SCAN": {"a_A": 3.306, "c_A": 4.652}, "PBEsol": {"a_A": 3.301, "c_A": 4.668}, "LDA": {"a_A": 3.259, "c_A": 4.596}, "gap_eV": {"r²SCAN+rVV10": 1.92, "r²SCAN": 1.95, "PBEsol": 1.39, "LDA": 1.53, "HSE06": 3.3}, "last_filled_and_first_empty_levels'_shifts_from_the_wurtzite_phase_eV": {"HSE06": [0.08, 0.43]}}}, "r²SCAN+rVV10_structure_of_the_wurtzite_phase": {"cell_A": [[9.889, 0.0, 0.0], [0.0, 11.418, 0.0], [0.0, 0.0, 10.12]], "fractional_positions": {"Zn": "0.0000 0.9997 0.9991; 0.1667 0.2498 0.9992; 0.9995 0.1665 0.2497; 0.1659 0.4166 0.2497; 0.9996 0.9996 0.4995; 0.1665 0.2503 0.4997; 0.0002 0.1674 0.7493; 0.1689 0.4173 0.7495; 0.0014 0.5005 0.0000; 0.1660 0.7504 0.0001; 0.0001 0.6673 0.2497; 0.1647 0.9165 0.2499; 0.9990 0.4988 0.5000; 0.1659 0.7507 0.5002; 0.0000 0.6670 0.7488; 0.1667 0.9171 0.7497; 0.3332 0.9998 0.0020; 0.5006 0.2507 0.0002; 0.3332 0.1680 0.2499; 0.5018 0.4162 0.2520; 0.5001 0.2493 0.4996; 0.3339 0.1651 0.7501; 0.3342 0.4991 0.0036; 0.4984 0.7511 0.0006; 0.5019 0.9163 0.2504; 0.5008 0.7499 0.5008; 0.4985 0.9159 0.7500; 0.8329 0.2491 0.9997; 0.6675 0.1650 0.2503; 0.6668 0.9991 0.5017; 0.8332 0.2505 0.5003; 0.6663 0.1675 0.7496; 0.8338 0.4177 0.7518; 0.6649 0.4995 0.0009; 0.8350 0.7507 0.0000; 0.8332 0.9166 0.2498; 0.6687 0.5004 0.5012; 0.8325 0.7493 0.4997; 0.6671 0.6670 0.7516; 0.8347 0.9162 0.7499", "Mg": "0.3333 0.0001 0.4979; 0.4992 0.4163 0.7486; 0.3327 0.6689 0.2501; 0.3322 0.5001 0.4988; 0.3323 0.6660 0.7508; 0.6665 0.0000 0.9980; 0.8331 0.4160 0.2480; 0.6663 0.6672 0.2480", "O": "0.9994 0.0003 0.1956; 0.1662 0.2501 0.1957; 0.9997 0.1665 0.4464; 0.1662 0.4166 0.4463; 0.0001 0.0005 0.6960; 0.1674 0.2500 0.6966; 0.0000 0.1666 0.9457; 0.1677 0.4168 0.9465; 0.9996 0.5002 0.1963; 0.1664 0.7503 0.1961; 0.9997 0.6661 0.4466; 0.1664 0.9170 0.4462; 0.0005 0.4997 0.6967; 0.1670 0.7502 0.6969; 0.0002 0.6667 0.9454; 0.1671 0.9170 0.9463; 0.3334 0.0000 0.1991; 0.5009 0.2501 0.1968; 0.3331 0.1667 0.4462; 0.5002 0.4170 0.4494; 0.3331 0.9995 0.6932; 0.4997 0.2499 0.6964; 0.3337 0.1663 0.9468; 0.4993 0.4167 0.9441; 0.3342 0.5009 0.2004; 0.4996 0.7500 0.1969; 0.3330 0.6669 0.4459; 0.5003 0.9167 0.4471; 0.3343 0.5008 0.6939; 0.4994 0.7490 0.6976; 0.3327 0.6658 0.9468; 0.4994 0.9172 0.9465; 0.6670 0.9995 0.1933; 0.8331 0.2496 0.1962; 0.6670 0.1657 0.4468; 0.8332 0.4163 0.4434; 0.6667 0.9997 0.6988; 0.8333 0.2510 0.6966; 0.6663 0.1665 0.9462; 0.8334 0.4169 0.9488; 0.6670 0.5003 0.1971; 0.8333 0.7500 0.1965; 0.6665 0.6664 0.4437; 0.8329 0.9163 0.4463; 0.6668 0.5001 0.6977; 0.8330 0.7498 0.6960; 0.6665 0.6672 0.9489; 0.8332 0.9169 0.9461"}}, "run_times": ["one phase's search with PET-MAD, and its r²SCAN+rVV10 relaxations in our DFT code (96 atoms): 92 s on 4 vCPUs (AMD EPYC).", "one phase's search with PET-MAD, and its r²SCAN+rVV10 relaxations in our DFT code (96 atoms): 80 s on 8 vCPUs (AMD EPYC).", "one phase's r²SCAN+rVV10 relaxations in our DFT code as a clamped film, with starts and steps from PET-MAD (96 atoms): 123 s on 8 vCPUs (AMD EPYC).", "one route's r²SCAN+rVV10 relaxations and elastic bands in our DFT code, with starts and steps from PET-MAD (96 atoms): 1,013 s on 8 vCPUs (Intel Xeon).", "r²SCAN+rVV10 single points in our DFT code, with a search for lower electronic states and Bader charges (96 atoms): 416 s on 8 vCPUs (Intel Xeon).", "the phases, bands and saddle relaxed again in r²SCAN, in our DFT code, with steps from PET-MAD (96 atoms): 520 s on 8 vCPUs (Intel Xeon).", "r²SCAN single points in our DFT code, with a search for lower electronic states (96 atoms): 87 s on 8 vCPUs (AMD EPYC).", "the phases, bands and saddle relaxed again in PBEsol, in our DFT code, with steps from PET-MAD (96 atoms): 311 s on 8 vCPUs (AMD EPYC).", "PBEsol single points in our DFT code, with a search for lower electronic states (96 atoms): 94 s on 8 vCPUs (AMD EPYC).", "the phases, bands and saddle relaxed again in LDA, in our DFT code, with steps from PET-MAD (96 atoms): 363 s on 8 vCPUs (Intel Xeon).", "LDA single points in our DFT code, with a search for lower electronic states (96 atoms): 98 s on 8 vCPUs (Intel Xeon).", "HSE06 single points in our DFT code, with a search for lower electronic states (96 atoms): 1,041 s on 16 vCPUs (Intel Xeon)."]}